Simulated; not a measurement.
{"reaction": "GaCl2(NHtBu) → GaCl2(NH2) + Me2C=CH2", "what": "Loss of an alkene from NHtBu in (tert-butylamido)dichlorogallium, in the gas", "ligands": {"NHtBu": "tert-butylamido", "NH2": "amido"}, "about": "Each species is calculated as one uncharged molecule in vacuum, in its lowest form found, whatever its form in a real solid, liquid or vapour. Molecules are chosen to fill series, and some have never been made.", "series": ["Loss of an alkene from NHtBu in MCl2(NHtBu), in the gas", "Loss of an alkene from X in GaCl2X, in the gas", "Loss of an alkene from NHtBu in Ga(NHtBu)Z2, in the gas"], "method": {"program": "The DFT code, in Gaussian basis sets, with all electrons and scalar relativity (X2C).", "structures": "Shapes, conformers and spins were searched with the learned potential OrbMol-v2. The lowest few of each spin were then relaxed in PBE0-D3(BJ), which also gave the harmonic vibrations. That used x2c-TZVPPall on C and H, and the energies' basis on other atoms.", "energies": "Single points on those structures, each with a search for lower electronic states, in x2c-TZVPPall (quadruple zeta from K on) with added diffuse functions, and with no counterpoise correction. Open shells are unrestricted, and so is a singlet where that lowers it. Each species has the spin that is lowest in ωB97M-V, which is the main method. ωB97M(2) is a double hybrid.", "CCSD(T)": "On restricted Hartree–Fock orbitals, in x2c-TZVPPall, plus MP2's change on going to x2c-QZVPPall with added diffuse functions. Hf to Hg instead have cc-pwCVTZ-PP and cc-pwCVQZ-PP, with core potentials. The valence is correlated, with any shells just under it, and the rest is frozen. It isn't extrapolated to a complete basis.", "thermal_terms": "An ideal gas at 1 bar, of rigid rotors with PBE0-D3(BJ)'s unscaled harmonic vibrations. The entropy of modes under about 100 cm⁻¹ is damped by Grimme's formula. Only one conformer counts, so entropies and free energies of floppy molecules are rough. All the methods share these terms, and the spin–orbit shift.", "charges_and_bond_orders": "Intrinsic charges and spin populations come from the DFT code's own form of intrinsic atomic orbitals, and bond orders are Wiberg–Mayer indices in similar orbitals.", "spin_orbit_coupling": "Only degenerate radicals' first-order lowering is counted, from their PBE0 orbitals, or for a free atom from the DFT code's built-in PBE atom."}, "check_against_measurements": "This kind of step is unchecked, as the check had no such case. On 16 measured enthalpies of reductive elimination (of H2, CH4, SiH4 or a halogen, mostly from groups 13 and 14), ωB97M-V is off by a mean of 11 kJ/mol (3.7%), and passes the marks that were set beforehand.", "check_of_the_search": "Of 139 random reactions that were searched again, with 2.5 times the effort and other random starts, 0 of 263 species and 2 of 32 saddles came out over 4 kJ/mol lower. The largest fall in a barrier was 41 kJ/mol (13%). The reaction enthalpies moved by a mean of 0.1 kJ/mol (0.04%). That leaves out 1 whose repeat hadn't ended.", "products_less_reactants": {"enthalpy_at_298_K_kJ_per_mol": {"ωB97M-V": 63.8, "PBE0-D3(BJ)": 70.1, "r²SCAN-D4": 63.0, "ωB97M(2)": 67.9, "CCSD(T)": 65.2}, "agreement": "The 5 values agree on its sign. They span 7 kJ/mol, or 11% of ωB97M-V's.", "its_parts_kJ_per_mol": {"ωB97M-V electronic energy": 73.9, "spin–orbit shift": 0.0, "PBE0-D3(BJ) zero-point energy": -12.4, "heating to 298 K": 2.3}, "PBE0-D3(BJ)_entropy_at_298_K_J_per_mol_K": 179, "ωB97M-V_Gibbs_energy_at_1_bar_kJ_per_mol": {"298 K": 10, "500 K": -28, "700 K": -67}, "D3(BJ)_dispersion's_part_of_PBE0's_value_kJ_per_mol": 16.4}, "barrier": {"path": "One step, in the reactant's spin, in which a hydrogen moves from the alkyl group's second carbon to the ligand's donor atom, whose bond to that group breaks. No other mechanism was searched, and one may be faster.", "search": "It's the lowest found in 24 tries with the learned potential OrbMol-v2, refined in PBE0-D3(BJ). It was followed downhill to both sides in PBE0-D3(BJ) too.", "check_against_measurements": "This kind of step is unchecked, as the check had no such case. A check on 9 measured activation energies (of β-hydride elimination from alkyls of B, Al and Ga, and of the decay of SiH4, Si2H6 and GeH4) missed its marks, as only 5 gave a saddle in PBE0. With ωB97M-V added for such saddles, 9 of the same cases give one, and ωB97M-V is off by a mean of 10 kJ/mol (6.3%), and most on Si2H6, whose saddle lies under its products. Its changes between like molecules are 83% off, and too few are clear for a verdict.", "from_the_separate_reactants_to_the_saddle_without_tunnelling": {"enthalpy_at_298_K_kJ_per_mol": {"ωB97M-V": 291.3, "PBE0-D3(BJ)": 277.8, "r²SCAN-D4": 257.5, "ωB97M(2)": 294.0, "CCSD(T)": 295.9}, "agreement": "The 5 values agree on its sign. They span 38 kJ/mol, or 13% of ωB97M-V's.", "its_parts_kJ_per_mol": {"ωB97M-V electronic energy": 312.2, "spin–orbit shift": 0.0, "PBE0-D3(BJ) zero-point energy": -21.6, "heating to 298 K": 0.8}, "PBE0-D3(BJ)_entropy_at_298_K_J_per_mol_K": 11, "ωB97M-V_Gibbs_energy_at_1_bar_kJ_per_mol": {"298 K": 288, "500 K": 286, "700 K": 284}, "D3(BJ)_dispersion's_part_of_PBE0's_value_kJ_per_mol": 0.9}, "saddle_in_PBE0-D3(BJ)": {"imaginary_wavenumber_cm⁻¹": 1498, "breaking": [{"bond": "C–H", "length_Å": 1.248, "order": 0.53}, {"bond": "N–C", "length_Å": 2.297, "order": 0.29}], "forming": [{"bond": "N–H", "length_Å": 1.527, "order": 0.26}], "moving_hydrogen's_intrinsic_charge_e": 0.3, "centre's_intrinsic_charge_e": 0.83, "atoms_Å": "Ga 0.000 0.000 0.000; Cl 0.518 2.086 0.019; Cl -2.090 -0.322 0.351; C 3.060 0.336 -2.056; C 3.303 -0.960 -1.385; C 3.214 -2.198 -2.195; C 3.904 -0.998 -0.104; N 1.305 -1.201 -0.278; H 3.997 0.612 -2.557; H 2.825 1.124 -1.343; H 2.277 0.274 -2.809; H 2.387 -2.171 -2.900; H 3.145 -3.085 -1.567; H 4.149 -2.273 -2.766; H 2.724 -1.120 0.282; H 4.302 -0.068 0.287; H 4.446 -1.899 0.166; H 0.894 -2.134 -0.327"}}, "rates": {"method": "Transition-state theory for this one path, with no tunnelling or recrossing. It's capped where the step or its reverse would outrun the collisions of hard spheres 5 Å across. It's the forward rate alone, in the high-pressure limit, so a small molecule at a reactor's pressure can be far slower, and a surface far faster. The rates aren't checked against measurements, and an error of 10 kJ/mol changes one 8-fold at 300 °C. The methods share their entropies, whose error can be tenfold too, and isn't in the spread.", "200 °C": {"log10_of_the_rate_per_s": {"ωB97M-V": -18.6, "PBE0-D3(BJ)": -17.1, "r²SCAN-D4": -14.9, "ωB97M(2)": -18.9, "CCSD(T)": -19.1}, "spread_across_methods_in_powers_of_ten": 4.2, "in_ωB97M-V": {"set_by": "the saddle", "ΔH_kJ_per_mol": 292, "log10_of_the_prefactor_of_exp(−ΔH/RT)_per_s": 13.6}}, "300 °C": {"log10_of_the_rate_per_s": {"ωB97M-V": -12.9, "PBE0-D3(BJ)": -11.7, "r²SCAN-D4": -9.8, "ωB97M(2)": -13.1, "CCSD(T)": -13.3}, "spread_across_methods_in_powers_of_ten": 3.5, "in_ωB97M-V": {"set_by": "the saddle", "ΔH_kJ_per_mol": 292, "log10_of_the_prefactor_of_exp(−ΔH/RT)_per_s": 13.7}}, "400 °C": {"log10_of_the_rate_per_s": {"ωB97M-V": -8.9, "PBE0-D3(BJ)": -7.8, "r²SCAN-D4": -6.3, "ωB97M(2)": -9.1, "CCSD(T)": -9.2}, "spread_across_methods_in_powers_of_ten": 3.0, "in_ωB97M-V": {"set_by": "the saddle", "ΔH_kJ_per_mol": 292, "log10_of_the_prefactor_of_exp(−ΔH/RT)_per_s": 13.8}}}, "species": [{"species": "GaCl2(NHtBu)", "name": "(tert-butylamido)dichlorogallium", "formula": "C4H10Cl2GaN", "spin": "singlet", "starts_relaxed": {"by the learned potential": 32, "by DFT, until clearly higher": 3}, "in_PBE0-D3(BJ)": {"bonds_to_the_centre": [{"ligand": "Cl", "count": 2, "distances_Å": {"Ga–Cl": 2.121}, "bond_order": 0.97, "relaxed_force_constant_N_per_m": 250, "ligand's_intrinsic_charge_e": -0.31}, {"ligand": "NHtBu", "count": 1, "distances_Å": {"Ga–N": 1.784}, "bond_order": 1.03, "relaxed_force_constant_N_per_m": 399, "ligand's_intrinsic_charge_e": -0.24}], "angles_degrees": {"Cl–Ga–Cl": [117], "Cl–Ga–N": [119, 124]}, "centre's_charge_e": {"intrinsic": 0.86, "Bader": 1.63}, "dipole_moment_D": 3.15, "highest_filled_level_eV": -7.32, "orbital_gap_eV": 6.2, "zero_point_energy_kJ_per_mol": 369.1, "entropy_at_298_K_J_per_mol_K": 449, "strongest_harmonic_infrared_bands_[cm⁻¹,km/mol]": [[443, 88], [1252, 127], [1394, 46], [3043, 52], [3133, 80]], "atoms_Å": "Ga 0.000 0.000 0.000; Cl -1.840 0.558 0.897; Cl 0.765 -1.919 0.474; C 2.042 -0.179 -2.740; C 2.073 1.033 -1.814; C 2.262 2.302 -2.635; C 3.220 0.890 -0.815; N 0.795 1.152 -1.107; H 1.234 -0.082 -3.466; H 2.986 -0.279 -3.280; H 1.886 -1.098 -2.171; H 3.202 2.263 -3.188; H 1.449 2.420 -3.355; H 2.287 3.182 -1.988; H 3.254 1.753 -0.149; H 3.091 -0.009 -0.208; H 4.179 0.810 -1.330; H 0.345 2.047 -1.204"}}, {"species": "GaCl2(NH2)", "name": "amidodichlorogallium", "formula": "H2Cl2GaN", "spin": "singlet", "starts_relaxed": {"by the learned potential": 24, "by DFT, until clearly higher": 3}, "in_PBE0-D3(BJ)": {"bonds_to_the_centre": [{"ligand": "Cl", "count": 2, "distances_Å": {"Ga–Cl": 2.115}, "bond_order": 0.97, "relaxed_force_constant_N_per_m": 256, "ligand's_intrinsic_charge_e": -0.31}, {"ligand": "NH2", "count": 1, "distances_Å": {"Ga–N": 1.783}, "bond_order": 1.02, "relaxed_force_constant_N_per_m": 329, "ligand's_intrinsic_charge_e": -0.29}], "angles_degrees": {"Cl–Ga–Cl": [119], "Cl–Ga–N": [121]}, "centre's_charge_e": {"intrinsic": 0.92, "Bader": 1.65}, "dipole_moment_D": 2.56, "highest_filled_level_eV": -8.18, "orbital_gap_eV": 6.85, "zero_point_energy_kJ_per_mol": 73.5, "entropy_at_298_K_J_per_mol_K": 339, "strongest_harmonic_infrared_bands_[cm⁻¹,km/mol]": [[139, 64], [209, 88], [450, 88], [746, 70], [779, 55]], "atoms_Å": "Ga 0.000 0.000 0.000; Cl 0.294 -1.848 -0.985; Cl 1.507 1.477 -0.138; N -1.521 0.334 0.868; H -1.628 1.140 1.458; H -2.186 -0.393 1.068"}}, {"species": "Me2C=CH2", "name": "isobutene", "formula": "C4H8", "smiles": "C=C(C)C", "spin": "singlet"}], "run_times": ["search over shapes, conformers and spins, with the learned potential OrbMol-v2, 3 runs (6 to 18 atoms): 18 to 146 s each on 4 vCPUs (AMD EPYC, Intel Xeon).", "PBE0-D3(BJ) relaxations and vibrations, in the DFT code (18 atoms): 318 s on 8 vCPUs (AMD EPYC).", "single points in four functionals, with PBE0's charges and bond orders, in the DFT code, 2 runs (18 atoms): 140 to 149 s each on 8 vCPUs (AMD EPYC).", "PBE0-D3(BJ) relaxations and vibrations, in the DFT code, 2 runs (6 to 12 atoms): 16 to 181 s each on 4 vCPUs (AMD EPYC).", "single points in four functionals, with PBE0's charges and bond orders, in the DFT code, 2 runs (6 to 12 atoms): 52 to 53 s each on 4 vCPUs (AMD EPYC).", "CCSD(T) in a triple-zeta basis, and MP2 in a quadruple-zeta one, in the DFT code, 2 runs (18 atoms): 506 to 516 s each on 16 vCPUs (AMD EPYC).", "CCSD(T) in a triple-zeta basis, and MP2 in a quadruple-zeta one, in the DFT code, 2 runs (6 to 12 atoms): 16 to 21 s each on 8 vCPUs (AMD EPYC, Intel Xeon).", "search for the saddle point, with the learned potential OrbMol-v2 (18 atoms): 189 s on 4 vCPUs (AMD EPYC).", "PBE0-D3(BJ) saddle search and vibrations, in the DFT code (18 atoms): 568 s on 8 vCPUs (AMD EPYC)."]}